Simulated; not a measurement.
{"formula": "TaI2Br2", "space_group": "Immm", "property": "refractive index and optical absorption", "method": {"name": "r²SCAN+rVV10 by independent particles, moved to HSE06's gap, without excitons, local fields, phonons or spin–orbit coupling", "program": "dft", "known_error": "In our tests on 54 crystals with direct gaps over 1.2 eV, it missed the refractive index measured below the gap by 3% on average, while Abbe numbers were about a quarter too high, and absorption near the edge was often only half the measured."}, "notes": ["Local fields would lower the index and the absorption most for light polarised perpendicular to its chains. If p, d or f levels of I form a band edge, spin–orbit coupling mixes them, which can brighten a weak or forbidden transition, though not one that parity forbids, and can shrink the spread between polarisations.", "The onsets share the error of HSE06's gap. We have no test on such crystals, and in our tests on other compounds of early transition metals HSE06 was usually wider than the measured gap, mostly an edge of absorption, by 0.4 to 1.0 eV.", "Coordinates of k are in the reciprocal axes of the conventional cell.", "The remaining notes are on the crystal's structure and ground state.", "The gap of a halide in r²SCAN+rVV10 is typically 25 to 35% too narrow, by our tests."], "caution": "Some of these results are doubtful; see the notes after them.", "values": {"refractive_index_at_long_wavelengths": 2.47, "electronic_permittivity": 6.12, "refractive_index_at_589_nm": 2.78, "refractive_index_at_589_nm_by_polarisation": {"along a": 2.91, "along b": 2.82, "along c": 2.6}, "birefringence_at_long_wavelengths": 0.207, "birefringence_at_589_nm": 0.303, "abbe_number": null, "onset_of_direct_absorption_at_1_per_μm_eV": 2.41, "onset_above_band_gap_eV": 0.58, "onset_of_direct_absorption_at_10_per_μm_eV": 2.66, "direct_absorption_at_589_nm_per_μm": 0.32, "efficiency_of_an_ideal_solar_cell_0.5_μm_thick_by_direct_absorption_percent": 15.6}, "structure": {"cell": {"a": 7.551, "b": 8.547, "c": 10.094}, "sites": [["Ta", "4e", 0.209, 0, 0], ["I", "4i", 0, 0, 0.2232], ["I", "4j", 0.5, 0, 0.1891], ["Br", "8n", 0.2371, 0.2879, 0]], "relaxed_in": "r²SCAN+rVV10", "starting_structure": "a calculated one, made by putting other elements into a structure from the Materials Project or the Crystallography Open Database and relaxing it with the learned potential PET-OMat"}, "ground_state": {"method": "r²SCAN+rVV10", "program": "dft", "energy_above_hull_meV_per_atom": 0, "magnetic_order": "none"}, "notes_on_the_results": {"notes": ["Every transition is moved up by 0.62 eV, which makes the least direct gap 1.84 eV, as in HSE06. That is also its band gap, to within 0.02 eV.", "The transition across r²SCAN+rVV10's least direct gap, at a point near k = (0, 0.19, 0), is weak: its Kane energy 2|p|²/m is 0.03 eV, as a mean over polarisations (0.00 along a, 0.08 along b and 0.00 along c). The first transition at that point whose mean Kane energy is 1 eV or more lies 1.33 eV higher.", "Direct absorption that is under 1 per μm, but can still matter in a thick piece, begins at the least direct gap of 1.84 eV.", "Some polarisation reaches 1 per μm at 1.88 eV, and at 2.44 eV all of them do, a spread of 0.56 eV. By axis, it is first reached at 2.32 eV along a, 1.88 eV along b and 2.43 eV along c. In between, the strongest absorption falls back to 0.35 per μm, at 2.25 eV.", "Up to 9 eV, the mean ε₂, smoothed by 0.1 eV, has peaks of 13 at 3.5 eV and 6.1 at 6.3 eV.", "Light of 589 nm lies above the direct gap, so the index there is the real part of a complex one, which we haven't tested and which can change fast with the wavelength. The mean index rises by 0.4023 from 656 to 486 nm, for an Abbe number of 4.4, which doesn't count, since the crystal absorbs at or near those wavelengths.", "Sunlight (AM1.5G) offers 19.0 mA/cm² above the band gap of 1.82 eV, of which a film 500 nm thick on a mirror, with no reflection at its front, absorbs 11.2. With only the radiative loss of a perfect absorber with that gap, a film's efficiency would be 15.6%.", "Spin–orbit coupling, which is left out, narrows the least direct gap by 0.09 eV, and may move the onsets by as much."]}, "run_times": {"this_property": ["HSE06 single point with band energies (10 atoms, 4×4×4 k-mesh, bands at 1 k-point): 16 s on 16 vCPUs (AMD EPYC).", "r²SCAN+rVV10 single point with independent-particle optics (10 atoms, 72 k-points, 36-point k-mesh for the optics, 128 bands, k·p interpolation between the k-points): 89 s on 4 vCPUs (Intel Xeon).", "r²SCAN+rVV10 single point with independent-particle optics (10 atoms, 72 k-points, 1 k-point for the optics, 27 empty bands): 39 s on 4 vCPUs (Intel Xeon).", "Together these used 13 vCPU-minutes."]}}